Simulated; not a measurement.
{"formula": "Ag2Cu2F7", "space_group": "Fd-3m", "property": "magnetic ground state among collinear orders", "method": {"name": "r²SCAN", "program": "dft", "known_error": "On oxides and halides that come out as metals without a U in our tests, it told rightly whether a magnet has a net moment or is an antiferromagnet in 25 of 44, and gave moments to 32 of 38 that have no magnetic order. Its competing phases and elements may have used one too. Put on one zero, their energies agreed within 0.13 meV per atom in nine of ten, but about one magnetic run in fifty ended in another state."}, "notes": ["The moments are spins alone, and a site's is that within a sphere whose radius is about 0.4 of its atom's shortest bond.", "A label such as F1 counts that element's sites, in the structure's order.", "Without a U, r²SCAN can turn an insulating oxide or halide with moments into a metal.", "r²SCAN can give a metal moments that are too large, or that the real one lacks, and can choose the wrong order."], "caution": "Some of these results are doubtful; see the notes after them.", "structure": {"origin_choice": 2, "cell": {"a": 10.357}, "sites": [["Ag", "16c", 0, 0, 0], ["Cu", "16d", 0.5, 0.5, 0.5], ["F", "8a", 0.125, 0.125, 0.125], ["F", "48f", 0.4317, 0.125, 0.125]], "relaxed_in": "r²SCAN", "starting_structure": "a calculated one from the Alexandria database"}, "values": {"magnetic_order": "ferromagnetic", "kind_of_order_is_decided_in_this_method": true, "net_moment_μB_per_formula_unit": 3.0, "magnetisation_T": 0.25, "site_moments_μB": {"Ag": 0.14, "Cu": 0.95, "F1": 0.07, "F2": 0.13}, "spin_polarisation_at_fermi_level_percent": -100, "whole_band_gap_of_the_insulating_spin_eV": 2.59, "list_of_orders": [{"order": "parallel spins", "energy_meV_per_magnetic_atom": 0}, {"order": "spins opposed in 1/3 of the Cu–Cu pairs at 3.66 Å and 2/3 at 6.34 Å", "energy_meV_per_magnetic_atom": 21}, {"order": "spins opposed in 1/4 of the Cu–Cu pairs at 3.66 Å and half at 6.34 Å", "energy_meV_per_magnetic_atom": 23}, {"order": "spins opposed in half of the Cu–Cu pairs at 3.66 Å and half at 6.34 Å", "energy_meV_per_magnetic_atom": 39}]}, "ground_state": {"method": "r²SCAN", "program": "dft", "energy_above_hull_meV_per_atom": 0}, "notes_on_the_results": {"notes": ["By their coarse meshes of k-points, the list's energies can be several meV off.", "The polarisation is averaged over about 0.1 eV, and is negative since it favours the minority spin.", "This is the lowest state found from 19 collinear starts. The list's distances and energies, per Cu, are from rougher runs with fewer k-points, on the structure relaxed from parallel spins. With the two compared states relaxed and with the full k-points, the best other state lies 21 meV per Cu higher. The list leaves out further states, from +44 up.", "It is a half-metal, with its gap in the majority spin."]}}